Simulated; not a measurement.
{"formula": "PdAg3Au8", "space_group": "P-1", "property": "relaxed structure and formation energy", "method": {"name": "r²SCAN", "program": "dft", "known_error": "On alloys and other crystals with few anions or none in our tests, it missed measured formation enthalpies by 0.05 eV per atom and volumes by 1.5% on average. Its competing phases and elements may have used any of our builds. Put on one zero, their energies agreed within 0.13 meV per atom in nine of ten, but about one magnetic run in fifty ended in another state."}, "notes": ["A learned potential took the relaxation's first steps, and DFT finished it. No distortion of lower symmetry was looked for, except any that an order of spins or orbitals brings, so the crystal may be unstable against one.", "The values with spin–orbit coupling rest on a further run, with no atom moved. All the others leave it out.", "The hull is built from a list of measured and predicted phases of these elements, in the same method. Most of those were relaxed by a learned potential and then loosely by DFT, which in a few left the potential's cell as it was.", "In our tests the cohesive energies of 22 transition metals missed by 0.4 eV per atom on average, and a compound carries its elements' errors in proportion.", "The states at the Fermi level are averaged over about 0.1 eV.", "A label such as Ag1 counts that element's sites, in the structure's order.", "The formation energy is relative to fcc Pd (ferromagnetic in r²SCAN, unlike the real metal; the moments lower that metal by about 10 meV per Pd atom), fcc Ag and fcc Au.", "Our list of phases has no other structure of this formula, so none was compared."], "values": {"formation_energy_eV_per_atom": -0.077, "energy_above_hull_meV_per_atom": 3, "cohesive_energy_eV_per_atom": 3.42, "band_gap_eV": 0.0, "states_at_fermi_level_per_eV_per_atom": 0.26, "unenhanced_sommerfeld_coefficient_mJ_per_K2_per_mol_of_atoms": 0.62, "density_g_per_cm3": 16.13, "volume_Å3_per_atom": 17.21, "magnetic_order": "none", "formation_energy_with_spin_orbit_eV_per_atom": -0.077, "band_gap_with_spin_orbit_eV": 0.0, "states_at_fermi_level_with_spin_orbit_per_eV_per_atom": 0.27, "dimensions_of_bonding": 3, "is_polar": false, "nearest_neighbours_Å": {"Au–Au": 2.85, "Pd–Ag": 2.87, "Ag–Au": 2.88}, "neighbours": {"Pd": "2 Ag at 2.87 Å and 10 Au (2 at 2.88, 6 at 2.89 and 2 at 2.91 Å) [cuboctahedron]", "Ag1": "10 Au at 2.89 to 2.92 Å and 2 Ag at 2.90 Å [cuboctahedron]", "Ag2": "1 Pd at 2.87 Å, 10 Au at 2.88 to 2.91 Å and 1 Ag at 2.90 Å [cuboctahedron]", "Au1": "7 Au at 2.87 to 2.95 Å, 4 Ag (1 at 2.88, 2 at 2.91 and 1 at 2.92 Å) and 1 Pd at 2.89 Å [cuboctahedron]", "Au2 and Au4": "7 Au at 2.85 to 2.94 Å, 2 Pd at 2.88 to 2.91 Å and 3 Ag at 2.89 to 2.92 Å [cuboctahedron]", "Au3": "7 Au at 2.88 to 2.92 Å and 5 Ag (1 at 2.89, 2 at 2.90 and 2 at 2.91 Å) [cuboctahedron]"}, "lowest_mixture_of_other_formulas": [{"formula": "AgAu3", "space_group": "Pm-3m", "share_of_atoms": 0.667, "formation_energy_eV_per_atom": -0.06, "structure_is_from": "the Materials Project"}, {"formula": "PdAgAu2", "space_group": "P4/mmm", "share_of_atoms": 0.333, "formation_energy_eV_per_atom": -0.122, "structure_is_from": "Alexandria"}], "energy_above_that_mixture_meV_per_atom": 3}, "structure": {"cell": {"a": 5.021, "b": 5.021, "c": 8.72, "alpha": 107.33, "beta": 89.76, "gamma": 99.89}, "sites": [["Pd", "1a", 0, 0, 0], ["Ag", "1f", 0.5, 0, 0.5], ["Ag", "2i", 0.2517, 0.497, 0.2483], ["Au", "2i", 0.0024, 0.9994, 0.3308], ["Au", "2i", 0.2454, 0.4992, 0.9175], ["Au", "2i", 0.2498, 0.4987, 0.5825], ["Au", "2i", 0.498, 0.0007, 0.8354]], "relaxed_in": "r²SCAN", "before_relaxation": {"source": "a calculated one from the Alexandria database", "space_group": "P-1", "cell": {"a": 5.043, "b": 5.063, "c": 8.836, "alpha": 106.42, "beta": 90.22, "gamma": 100.29}, "sites": [["Pd", "1a", 0, 0, 0], ["Ag", "1f", 0.5, 0, 0.5], ["Ag", "2i", 0.2518, 0.4972, 0.2484], ["Au", "2i", 0.0014, 0.9993, 0.3305], ["Au", "2i", 0.2455, 0.4992, 0.9176], ["Au", "2i", 0.2494, 0.4981, 0.5825], ["Au", "2i", 0.498, 0.0003, 0.8355]]}}, "notes_on_the_results": {"notes": ["The relaxed crystal is itself among the listed phases, one from Alexandria.", "No lower state came from starting with parallel or opposed spins."]}, "run_times": {"relaxation_and_ground_state": ["The learned potential PET-MAD, first guess at the structure, which DFT may not use (12 atoms): 9 s on 4 vCPUs (Intel Xeon).", "r²SCAN single point (12 atoms, 48 k-points, spin-polarised): 27 s on 4 vCPUs (AMD EPYC).", "r²SCAN single point, 13 runs: from 9 s (12 atoms, 192 k-points, light settings) to 60 s (24 atoms, 90 k-points, spin-polarised, light settings) on 16 vCPUs (AMD EPYC), summing to 5.3 min.", "r²SCAN relaxation, 2 runs (12 atoms): 22 s (210 k-points, 6 steps) and 51 s (480 k-points, 5 steps) on 16 vCPUs (AMD EPYC).", "r²SCAN single point with band energies (12 atoms, 240 k-points, bands at 621 k-points): 50 s on 16 vCPUs (AMD EPYC).", "r²SCAN single point with density of states (12 atoms, 108 k-points, 864-point k-mesh for the density of states): 21 s on 16 vCPUs (AMD EPYC).", "r²SCAN+SOC single point with density of states (12 atoms, 108 k-points, 864-point k-mesh for the density of states): 2.2 min on 16 vCPUs (AMD EPYC).", "Together these used 2.7 vCPU-hours."]}}